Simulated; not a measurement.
{"formula": "La3IrSn2", "space_group": "Pnma", "property": "Bader charges", "method": {"name": "r²SCAN, with Bader's analysis of the density", "program": "our DFT code", "known_error": "In our tests on over 100 crystals, our DFT code's and VASP's mean charges of an element differed by 0.01 e in the median, and by about 0.3 e at most, in perchlorates, where our DFT code's match a calculation with all the electrons."}, "notes": ["Sites are numbered by element in the order of the structure's list, and are given only where an element's atoms differ by 0.05 e or more.", "A Bader charge is not an oxidation state: in a salt it's usually smaller, and in an alloy it also counts how the atoms share the space.", "Our own script averages the atoms' charges, and gives any maximum of the density on a bond between two like atoms of a non-metal or metalloid to those atoms.", "Electrons between the atoms, as in an electride, count as an atom's unless the density has a maximum there.", "The values leave out spin–orbit coupling."], "caution": "The crystal's structure or ground state is in some doubt; see the notes after the results.", "structure": {"cell": {"a": 12.978, "b": 4.657, "c": 11.957}, "sites": [["La", "4c", 0.057, 0.25, 0.1265], ["La", "4c", 0.2392, 0.25, 0.7967], ["La", "4c", 0.3834, 0.25, 0.0473], ["Ir", "4c", 0.1212, 0.25, 0.3621], ["Sn", "4c", 0.3015, 0.25, 0.4968], ["Sn", "4c", 0.4945, 0.25, 0.8053]], "relaxed_in": "r²SCAN", "starting_structure": "a calculated one from the Alexandria database"}, "values": {"mean_charges_e": {"La": 1.38, "Ir": -1.65, "Sn": -1.24}, "charges_of_unlike_sites_e": {"Sn1": -1.46, "Sn2": -1.01}, "mean_basin_volumes_Å3": {"La": 25.7, "Ir": 28.5, "Sn": 37.6}}, "ground_state": {"method": "r²SCAN", "program": "our DFT code", "energy_above_hull_meV_per_atom": 0, "magnetic_order": "none"}, "notes_on_the_results": {"notes": ["The remaining notes are on the crystal's structure and ground state.", "The ground state's bands, in r²SCAN, touch or overlap only slightly, and that functional can close a real gap."]}, "run_times": {"this_property": ["Our DFT code, r²SCAN single point with Bader charges (24 atoms, 126 k-points): 70 s on 16 vCPUs (Intel Xeon)."]}}